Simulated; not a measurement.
{"subject": "cubic BN with S on 1.56% of the N sites (1.3×10²¹ cm⁻³)", "series": ["Dopants on 1.56% of the N sites of cubic BN (1.3×10²¹ cm⁻³)", "S on N in cubic BN"], "host": {"name": "cubic BN", "space_group": "F-43m", "conventional_vectors_ang": {"a": [3.61, 0.0, 0.0], "b": [0.0, 3.61, 0.0], "c": [0.0, 0.0, 3.61]}, "about": "Its lattice was relaxed beforehand in our DFT code, with r²SCAN.", "conduction_edge_at": "X", "valence_edge_at": "Γ"}, "cell": {"about": "One neutral dopant in a periodic cell with the undoped lattice, so the dopants form an ordered array, all of them substitutional, with no pairs, clusters or compensating defects. It doesn't show whether so much can be dissolved, or how much of it would be active in a real sample. In particular, one neutral dopant can't form a negative DX centre by taking another's electron.", "formula": "B64N63S", "nearest_dopants_apart_ang": 10.2, "vectors_ang": [[0.0, 7.219, 7.219], [7.219, 0.0, 7.219], [7.219, 7.219, 0.0]]}, "structure": {"method": "r²SCAN in VASP 6.6.1 (our patched build), on a k-mesh of 3×3×3, through Γ, with our own optimiser. PBEsol first relaxed 6 starts with no symmetry in a cell of 64 atoms: the dopant on its site, with its neighbours moved out or in, with a bond broken in either of two ways, and shaken. r²SCAN then relaxed the lowest few there, each with the symmetry that it nearly had, and the best once more with no symmetry and a bond stretched. The lowest, and up to three others that might be lower at this concentration, were then relaxed in this cell. A form with less symmetry is taken only if it's lower by about 0.03 eV. In r²SCAN, a dopant whose valence differs from the replaced atom's began with a moment, and unless one is given lost it, or was lower without it. A hybrid's own relaxation, which wasn't run, might trap a carrier that this leaves free. On a k-mesh of 6×6×6, through Γ, the best form's forces were large, so it was relaxed again there.", "site": "N site, beside 4 B", "point_group": "-43m", "keeps_the_site's_symmetry": true, "dopant's_move_ang": 0.0, "bonds_ang": ["B 1.779", "B 1.779", "B 1.779", "B 1.779"], "the_replaced_atom's_bonds_ang": ["B 1.563", "B 1.563", "B 1.563", "B 1.563"], "atoms_near_the_dopant_ang": ["S 0.000 0.000 0.000", "B -1.027 1.027 1.027", "B -1.027 -1.027 -1.027", "B 1.027 1.027 -1.027", "B 1.027 -1.027 1.027", "N 1.835 1.835 -0.007", "N -1.835 -1.835 -0.007", "N 1.835 -0.007 1.835", "N 0.007 -1.835 1.835", "N -1.835 -0.007 -1.835", "N 0.007 1.835 -1.835", "N -0.007 1.835 1.835", "N -1.835 0.007 1.835", "N -1.835 1.835 0.007", "N -0.007 -1.835 -1.835", "N 1.835 0.007 -1.835", "N 1.835 -1.835 0.007", "B 0.903 2.726 0.904", "B -2.726 -0.904 0.903", "B 0.904 0.904 2.726", "B -0.903 -0.904 2.726", "B -2.726 0.904 -0.904", "B -0.903 2.726 -0.904", "B 0.903 -0.904 -2.726", "B 0.904 -2.726 -0.904", "B 2.726 -0.904 -0.904", "B 2.726 0.904 0.904", "B -0.903 -2.726 0.904", "B -0.903 0.904 -2.726", "N 0.000 0.000 3.613", "N 0.000 3.613 0.000", "N -3.613 0.000 0.000", "N 3.613 0.000 0.000", "N 0.000 -3.613 0.000", "N 0.000 0.000 -3.613", "B -0.907 2.728 2.728", "B -2.728 0.907 2.728", "B -2.728 2.728 0.907", "B -0.907 -2.728 -2.728", "B 2.728 0.907 -2.728", "B 2.728 -2.728 0.907", "B 2.728 2.728 -0.907", "B -2.728 -2.728 -0.907", "B 2.728 -0.907 2.728", "B 0.907 -2.728 2.728", "B -2.728 -0.907 -2.728", "B 0.907 2.728 -2.728"]}, "lattice_strain": {"method": "r²SCAN in VASP 6.6.1 (our patched build): the doped cell's stress, less the undoped cell's and corrected for the plane waves' cutoff and the forces left on its atoms, over the host's stiffness. This is the strain that would free the cell, to first order, averaged over the dopant's orientations. It includes the free carriers' own effect. The bands below are at the undoped lattice, and the gap's further change is the undoped host's under this strain, in r²SCAN.", "known_error": "Against measured lattices, for 17 dopants in Si, Ge, diamond, GaAs, GaSb and two oxides, the median error in the strain over the dopants' density was 0.25 Å³, or 9%, with every sign right, which passed our check. In those oxides, Nb's in SrTiO₃ was 1% too large, and Sn's in In₂O₃ 37% too small. It has no layered host.", "mean_linear_strain_percent": 0.438, "linear_strain_over_the_dopants'_density_ang3": 3.3, "gap's_further_change_eV": -0.017}, "bands": {"method": "Each method is a self-consistent run in VASP 6.6.1 (our patched build) on the structure above, with a Gaussian smearing of 0.08 eV and no spin–orbit coupling. Our own script unfolds its orbitals by projecting them on the host's Bloch states. A doped cell's band edge is where most of the weight of the host's edge state has gone, so the dopant's own states may lie in the gap beyond it. Where the dopant splits degenerate states, an edge or valley is the mean of those that fold onto one k-point of the cell. Changes are from the same cell with no dopant, and an edge's own shift is against the mean potential at the cores of the host's atoms beyond the dopant's neighbours. A share on an atom is that of the weight within all the atoms' spheres. Carriers count as free where over half of their orbital (or 35%, if that gives a whole number of them) lies on the host's few states nearest the edge, or nearly all on its nearest dozen, and the edge itself holds some. Two filled orbitals that share one such state evenly count as one. The plane waves reach 430 eV, with the PAW files B_GW, N_GW and S_GW. The undoped host's Fermi surface for that many carriers comes from fine k-meshes of its primitive cell, in the same method, at 0 K, and gives the rigid bands' values. The unfolded band's shift and slope at 2 pairs of k-points then give the values with the dopant, and those with the same carriers in a uniform background in its place. Those points lie away from the array's Bragg planes, on HSE06's surface for the nearest of 0.5, 1, 2 or 3 carriers in the cell. An ordered array also slows an orbital just by mixing in the host's states that it folds nearby, as a random alloy wouldn't. So the slope is divided by that which the same mixture of up to 14 of the nearest would have in the rigid bands. The Fermi level and the edges keep the array's repulsion between those states, except among nearly level ones, whose mean is taken. The optical mass is ne²/ε₀ωp², with ωp unscreened, so a measured plasma edge lies lower by about √ε∞. It has no enhancement by phonons. None of these functionals has the carriers' dynamical screening, which narrows a real doped crystal's gap, and only the hybrid has part of their exchange. The array folds host states near the conduction edge onto each other, and the dopant's self-consistent potential mixes them. The scattering potential is the root-mean-square matrix element between those that first become nearly level, about 0.00 eV from the edge and 1.74 Å⁻¹ apart, times the cell's volume. Where a second band is nearly level at the same wavevector, the mean includes the element with it too, which may be zero by symmetry. In the Born approximation the rate of scattering between them goes as its square. It isn't a mobility, and says nothing of scattering between other states. It's left out where the dopant mixes them strongly with further levels.", "known_error": "The masses missed our check against measured plasma energies: for 10 pairs of host and dopant, HSE06's median error was 32%, and the meta-GGAs' 19 to 34%. In HSE06, Mo in In₂O₃ got no mass, and counts as a miss. P in Ge was within 1%, Sn in In₂O₃ about 10% too light, C in GaAs 45% too heavy, and Nb in SrTiO₃ 65% too light. Two labs' masses for Al in ZnO themselves differ by a factor of 1.8. The rise of the absorption edge, or of the Fermi level over the valence edge, missed our check: for 10 donors in oxides and GaN, HSE06's was always above the measured one, by a median of 0.24 eV, or 82%, and the meta-GGAs' by 0.23 to 0.29 eV. It had the right order in 39 of the 41 pairs of one lab's samples that differ by over 0.05 eV. The gap's narrowing by carriers missed our check: for Si in β-Ga₂O₃ and Zn in GaAs, HSE06 gave only about 12% of that inferred from measurements, and the meta-GGAs about 5%. In our tests on F in ZnO and Al in Si, a cutoff of 620 eV with finer grids moved the meta-GGAs' change of gap, Fermi level and mass by at most 1%. For Al in 54 atoms of Si, a finer k-mesh moved HSE06's by 3%, 1% and under 1%. The array's shape matters. For 147 dopants in two shapes of cell, scaled to one concentration, r²SCAN's change of gap differed by a median of 0.012 eV (28% of it), and for one in ten by over 0.04 eV, or more than its own size. Between two shapes of cell, for 120 donors and acceptors in r²SCAN, the dopant's effect on the Fermi level differed by a median of 0.006 eV (2% of its depth), and for one in ten by over 0.04 eV (9%). Its effect on the mass differed by under 4% of the mass for nine in ten.", "HSE06, a screened hybrid": {"k_mesh": "2×2×2, through Γ", "spin": "It was run without spin.", "outcome": "Each dopant gives 1 free electron to the host's conduction band, or 1.3×10²¹ cm⁻³.", "undoped_gap_eV": 5.786, "gap_change_eV": -0.199, "conduction_edge": {"shift_eV": -0.194, "weight_kept_percent": 99, "on_the_dopant_percent": 4.5, "split_between": [{"shift_eV": -0.231, "weight_percent": 33}, {"shift_eV": -0.176, "weight_percent": 66}]}, "valence_edge": {"shift_eV": 0.005, "weight_kept_percent": 99, "on_the_dopant_percent": 2.0}, "free_electrons": {"with_the_dopant": {"fermi_level_above_the_conduction_edge_eV": 0.487, "fermi_level_above_the_valence_edge_eV": 6.075, "optical_mass_in_electron_masses": 0.409, "unscreened_plasma_energy_eV": 2.12}, "undoped_in_a_uniform_background": {"gap_change_eV": -0.063, "fermi_level_above_the_conduction_edge_eV": 0.505, "optical_mass_in_electron_masses": 0.4, "unscreened_plasma_energy_eV": 2.14}, "undoped_with_rigid_bands": {"fermi_level_above_the_conduction_edge_eV": 0.494, "optical_mass_in_electron_masses": 0.407, "unscreened_plasma_energy_eV": 2.12, "states_at_the_fermi_level_per_eV_cm3": 4.2e+21}}, "band_at_the_fermi_surface": {"slope_over_the_undoped_band's": 0.99, "at_each_pair_of_k_points": [0.99, 1.0], "with_only_the_seven_nearest_put_down_to_the_array": 0.99, "with_the_array's_own_slowing": 0.99, "weight_kept_percent": 97, "on_the_dopant_percent": 5.0, "mostly_in_its_shell": "d", "on_the_replaced_atom_when_undoped_percent": 0.6}, "scattering_potential_for_electrons_eV_ang3": 14.0}, "r²SCAN, a meta-GGA": {"k_mesh": "6×6×6, through Γ", "spin": "It was run without spin.", "outcome": "Each dopant gives 1 free electron to the host's conduction band, or 1.3×10²¹ cm⁻³.", "undoped_gap_eV": 4.991, "gap_change_eV": -0.144, "conduction_edge": {"shift_eV": -0.142, "weight_kept_percent": 99, "on_the_dopant_percent": 4.7, "split_between": [{"shift_eV": -0.173, "weight_percent": 33}, {"shift_eV": -0.127, "weight_percent": 66}]}, "valence_edge": {"shift_eV": 0.002, "weight_kept_percent": 99, "on_the_dopant_percent": 1.9}, "free_electrons": {"with_the_dopant": {"fermi_level_above_the_conduction_edge_eV": 0.46, "fermi_level_above_the_valence_edge_eV": 5.307, "optical_mass_in_electron_masses": 0.429, "unscreened_plasma_energy_eV": 2.07}, "undoped_in_a_uniform_background": {"gap_change_eV": -0.011, "fermi_level_above_the_conduction_edge_eV": 0.481, "optical_mass_in_electron_masses": 0.416, "unscreened_plasma_energy_eV": 2.1}, "undoped_with_rigid_bands": {"fermi_level_above_the_conduction_edge_eV": 0.48, "optical_mass_in_electron_masses": 0.417, "unscreened_plasma_energy_eV": 2.1, "states_at_the_fermi_level_per_eV_cm3": 4.4e+21}, "rigid_bands'_change_with_spin_orbit_coupling": {"fermi_level's_depth_eV": 0.0, "optical_mass_percent": 0}}, "band_at_the_fermi_surface": {"slope_over_the_undoped_band's": 0.97, "at_each_pair_of_k_points": [0.96, 0.98], "with_only_the_seven_nearest_put_down_to_the_array": 0.97, "with_the_array's_own_slowing": 0.97, "weight_kept_percent": 97, "on_the_dopant_percent": 5.3, "mostly_in_its_shell": "d", "on_the_replaced_atom_when_undoped_percent": 0.6}, "scattering_potential_for_electrons_eV_ang3": 12.0}, "TASK, a meta-GGA made for band gaps": {"k_mesh": "6×6×6, through Γ", "spin": "It was run without spin.", "outcome": "Each dopant gives 1 free electron to the host's conduction band, or 1.3×10²¹ cm⁻³.", "undoped_gap_eV": 5.445, "gap_change_eV": -0.179, "conduction_edge": {"shift_eV": -0.169, "weight_kept_percent": 98, "on_the_dopant_percent": 5.1}, "valence_edge": {"shift_eV": 0.01, "weight_kept_percent": 99, "on_the_dopant_percent": 2.1}, "free_electrons": {"with_the_dopant": {"fermi_level_above_the_conduction_edge_eV": 0.488, "fermi_level_above_the_valence_edge_eV": 5.754, "optical_mass_in_electron_masses": 0.407, "unscreened_plasma_energy_eV": 2.12}, "undoped_in_a_uniform_background": {"gap_change_eV": -0.031, "fermi_level_above_the_conduction_edge_eV": 0.51, "optical_mass_in_electron_masses": 0.395, "unscreened_plasma_energy_eV": 2.15}, "undoped_with_rigid_bands": {"fermi_level_above_the_conduction_edge_eV": 0.508, "optical_mass_in_electron_masses": 0.396, "unscreened_plasma_energy_eV": 2.15, "states_at_the_fermi_level_per_eV_cm3": 4.1e+21}}, "band_at_the_fermi_surface": {"slope_over_the_undoped_band's": 0.97, "at_each_pair_of_k_points": [0.97, 0.98], "with_only_the_seven_nearest_put_down_to_the_array": 0.97, "with_the_array's_own_slowing": 0.96, "weight_kept_percent": 97, "on_the_dopant_percent": 5.8, "mostly_in_its_shell": "d", "on_the_replaced_atom_when_undoped_percent": 0.6}, "scattering_potential_for_electrons_eV_ang3": 10.0}, "LAK, a meta-GGA made for gaps and bonding": {"k_mesh": "6×6×6, through Γ", "spin": "It was run without spin.", "outcome": "Each dopant gives 1 free electron to the host's conduction band, or 1.3×10²¹ cm⁻³.", "undoped_gap_eV": 5.527, "gap_change_eV": -0.169, "conduction_edge": {"shift_eV": -0.165, "weight_kept_percent": 98, "on_the_dopant_percent": 5.1, "split_between": [{"shift_eV": -0.195, "weight_percent": 33}, {"shift_eV": -0.15, "weight_percent": 66}]}, "valence_edge": {"shift_eV": 0.004, "weight_kept_percent": 99, "on_the_dopant_percent": 1.9}, "free_electrons": {"with_the_dopant": {"fermi_level_above_the_conduction_edge_eV": 0.442, "fermi_level_above_the_valence_edge_eV": 5.799, "optical_mass_in_electron_masses": 0.441, "unscreened_plasma_energy_eV": 2.04}, "undoped_in_a_uniform_background": {"gap_change_eV": -0.022, "fermi_level_above_the_conduction_edge_eV": 0.468, "optical_mass_in_electron_masses": 0.424, "unscreened_plasma_energy_eV": 2.08}, "undoped_with_rigid_bands": {"fermi_level_above_the_conduction_edge_eV": 0.467, "optical_mass_in_electron_masses": 0.425, "unscreened_plasma_energy_eV": 2.08, "states_at_the_fermi_level_per_eV_cm3": 4.5e+21}}, "band_at_the_fermi_surface": {"slope_over_the_undoped_band's": 0.96, "at_each_pair_of_k_points": [0.95, 0.97], "with_only_the_seven_nearest_put_down_to_the_array": 0.96, "with_the_array's_own_slowing": 0.95, "weight_kept_percent": 96, "on_the_dopant_percent": 6.2, "mostly_in_its_shell": "d", "on_the_replaced_atom_when_undoped_percent": 0.6}, "scattering_potential_for_electrons_eV_ang3": 11.0}, "agreement": "The methods agree on the number of free carriers. At the undoped lattice the gap narrows in HSE06, r²SCAN, TASK and LAK. Against the rigid bands', the optical mass changes by no more than 8% in HSE06, r²SCAN, TASK and LAK."}, "run_times": ["PBEsol relaxation of a doped cell in VASP, 6 runs (64 atoms): 123 to 195 s each on 8 vCPUs (AMD EPYC, Intel Xeon).", "r²SCAN relaxation of a doped cell in VASP (64 atoms): 406 s on 8 vCPUs (AMD EPYC).", "r²SCAN relaxation of a doped cell in VASP, 2 runs (64 to 128 atoms): 889 to 1,676 s each on 32 vCPUs (AMD EPYC).", "r²SCAN relaxation of a doped cell in VASP (128 atoms): 611 s on 16 vCPUs (AMD EPYC).", "r²SCAN bands of the doped cell in VASP, 2 runs (128 atoms): 510 to 718 s each on 32 vCPUs (AMD EPYC, Intel Xeon).", "r²SCAN stress of the doped cell in VASP, 2 runs (128 atoms): 712 to 905 s each on 32 vCPUs (AMD EPYC).", "r²SCAN stress of the undoped cell in VASP (128 atoms): 703 s on 32 vCPUs (AMD EPYC).", "r²SCAN bands of the undoped cell in VASP (128 atoms): 679 s on 32 vCPUs (AMD EPYC).", "r²SCAN bands of the undoped cell with carriers in a uniform background in VASP (128 atoms): 748 s on 32 vCPUs (AMD EPYC).", "TASK bands of the doped cell in VASP (128 atoms): 472 s on 32 vCPUs (AMD EPYC).", "TASK bands of the undoped cell in VASP (128 atoms): 832 s on 32 vCPUs (AMD EPYC).", "TASK bands of the undoped cell with carriers in a uniform background in VASP (128 atoms): 602 s on 32 vCPUs (Intel Xeon).", "LAK bands of the doped cell in VASP (128 atoms): 858 s on 32 vCPUs (AMD EPYC).", "LAK bands of the undoped cell in VASP (128 atoms): 751 s on 32 vCPUs (AMD EPYC).", "LAK bands of the undoped cell with carriers in a uniform background in VASP (128 atoms): 1,234 s on 32 vCPUs (AMD EPYC).", "HSE06 bands of the doped cell in VASP (128 atoms): 4,099 s on 32 vCPUs (AMD EPYC).", "HSE06 bands of the undoped cell in VASP (128 atoms): 2,325 s on 32 vCPUs (Intel Xeon).", "HSE06 bands of the undoped cell with carriers in a uniform background in VASP (128 atoms): 2,812 s on 32 vCPUs (Intel Xeon)."]}